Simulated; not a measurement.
{"formula": "Ga7BN8", "space_group": "Cm", "property": "second-order optical susceptibility", "method": {"name": "r²SCAN perturbation theory to third order, for the electrons at low frequency with the ions held", "program": "The DFT code, with our own scripts for the figures over directions", "known_error": "In our tests on 17 crystals with gaps over 1.5 eV in r²SCAN, a main entry was typically 15% from the one measured with infrared light and at worst 3 times it, in NaNO₂, and small entries were far rougher."}, "notes": ["The response has local fields but no excitons, and keeps r²SCAN's own gap, which is about 2.5 eV on its k-mesh, though a mesh can miss the band edges.", "d is half of χ⁽²⁾, in Voigt's notation with x along a, y along b and z normal to both. Symmetry, and Kleinman's at low frequency, gives the entries that aren't listed, and all change sign in the inverted crystal.", "A powder's d is Kurtz and Perry's root mean square over orientations, which ignores phase matching. The largest d is a size, without its sign.", "Miller's ratio is the powder's d over the cube of the mean linear susceptibility.", "The remaining notes are on the crystal's structure and ground state.", "The gap in r²SCAN is typically 20 to 30% too narrow, by our tests."], "values": {"powder_d_pm_per_V": 1.62, "largest_d_with_pump_and_harmonic_polarised_alike_pm_per_V": 2.53, "light_polarised_for_that_d": "along a", "d_pm_per_V": {"d11": -2.53, "d13": 1.63, "d12": 1.44, "d33": 0.85, "d32": -0.35, "d31": 0.14}, "refractive_indices_for_light_polarised": {"at θ = 5° from z and φ = 180° from x": 2.322, "along b": 2.327, "at θ = 85° from z and φ = 0° from x": 2.348}, "miller_ratio_pm_per_V": 0.019}, "structure": {"cell": {"a": 10.127, "b": 6.215, "c": 7.377, "beta": 133.1}, "sites": [["Ga", "2a", 0, 0, 0], ["Ga", "2a", 0.0972, 0, 0.6761], ["Ga", "2a", 0.5184, 0, 0.0025], ["Ga", "4b", 0.2661, 0.2506, 0.5136], ["Ga", "4b", 0.3446, 0.2446, 0.1737], ["B", "2a", 0.5934, 0, 0.6744], ["N", "2a", 0.3287, 0, 0.0038], ["N", "2a", 0.4301, 0, 0.6711], ["N", "2a", 0.792, 0, 0.9683], ["N", "2a", 0.9101, 0, 0.6752], ["N", "4b", 0.0777, 0.2775, 0.5267], ["N", "4b", 0.1548, 0.2452, 0.1754]], "relaxed_in": "r²SCAN", "starting_structure": "an ordered model of a disordered alloy, made by putting other elements into a structure from the Materials Project or the Crystallography Open Database and relaxing it with the learned potential PET-OMat"}, "ground_state": {"method": "r²SCAN", "program": "dft", "energy_above_hull_meV_per_atom": 136, "magnetic_order": "none"}, "run_times": {"this_property": ["r²SCAN DFPT Raman tensors and χ⁽²⁾ with their ground state (16 atoms, 4×4×4 k-mesh, 5×5×5 k-mesh for the density and further k-points of its own for the field's response): 4.9 min on 16 vCPUs (AMD EPYC)."]}}